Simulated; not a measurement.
{"formula": "Hf3Zr4", "space_group": "P6_3/m", "property": "electric field gradients and quadrupole couplings", "method": {"name": "r²SCAN", "program": "dft", "known_error": "In our tests on 74 crystals, 83 quadrupole couplings of various elements lay typically 10% from the measured ones, and within 25% four times in five, though small ones can be far off."}, "notes": ["The gradients are for atoms at rest. Vzz is the tensor's principal value of largest size. A coupling is the size of eQVzz/h, for the isotope's tabulated quadrupole moment Q (Stone, IAEA, INDC(NDS)-0833, 2021). A site's number counts its element's sites in the structure's order.", "Spin–orbit coupling is left out, which can move the gradients at and beside Hf. In our tests it moved some heavy elements' by next to nothing, and Bi's in Bi₂Se₃ by over half."], "caution": "Some of these results are doubtful; see the notes after them.", "values": {"sites": {"Hf": {"Vzz_1e21_V_per_m2": 7.99, "asymmetry": 0.22, "Vzz_axis": "along c", "isotope": "177Hf", "quadrupole_coupling_size_MHz": 651, "highest_NQR_line_MHz": 139}, "Zr1": {"Vzz_1e21_V_per_m2": 5.58, "asymmetry": 0.0, "isotope": "91Zr", "quadrupole_coupling_size_MHz": 23.8, "highest_NQR_line_MHz": 7.13}, "Zr2": {"Vzz_1e21_V_per_m2": 5.03, "asymmetry": 0.5, "isotope": "91Zr", "quadrupole_coupling_size_MHz": 21.4, "highest_NQR_line_MHz": 6.14}}}, "structure": {"cell": {"a": 8.538, "c": 5.106}, "sites": [["Hf", "6h", 0.0456, 0.2343, 0.25], ["Zr", "2c", "1/3", "2/3", 0.25], ["Zr", "6h", 0.4715, 0.3781, 0.25]], "relaxed_in": "r²SCAN", "starting_structure": "a calculated one from the Open Quantum Materials Database"}, "ground_state": {"method": "r²SCAN", "program": "dft", "energy_above_hull_meV_per_atom": 35, "magnetic_order": "none"}, "notes_on_the_results": {"notes": ["At Zr1 and Zr2, a coarser mesh of k-points may change the gradient by up to a quarter, or by 0.04 × 10²¹ V/m² where it is small."]}, "run_times": {"this_property": ["r²SCAN single point with electric field gradients, 2 runs (14 atoms): 11 s (360 k-points) and 18 s (832 k-points) on 16 vCPUs (AMD EPYC)."]}}